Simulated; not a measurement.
{"property": "energy of a planar fault", "host": "CdS", "host_structure": "wurtzite", "fault": "inversion domain boundary of the type IDB* on (1 1 -2 0)", "series": ["The inversion domain boundary of the type IDB* on (1 1 -2 0) in wurtzite crystals", "Planar faults in wurtzite CdS"], "definition": "The energy is the excess over the perfect crystal, for each unit of the fault's area. The two elements change places across the boundary, and one side is shifted by c/2, so that as built no like atoms bond.", "method": "r²SCAN, with plane waves and PAW, in a periodic cell of 112 atoms with no vacuum, and two boundaries in its 59 Å. The learned potential PET-MAD relaxed 4 shaken starts, and 4 in cells doubled in the plane. r²SCAN relaxed the ideal structure, the potential's lowest and a shake of the best, with the atoms and the cell's third vector free. No atom was added or removed. The plane waves faded out smoothly about a cutoff of 390 eV, with Gaussian smearing of 0.01 eV, and energies are taken to zero width. It was relaxed on 4×4×1 k-points, and its energy is on 7×7×1. The DFT code's search for lower electronic states ran on each final structure, and included magnetic ones. HSE06, PBEsol and LDA repeated it as single points on r²SCAN's structures, at 300, 300 and 300 eV. The structures were scaled by 0.991 for PBEsol and 0.979 for LDA, which brings the pure host to that functional's own volume. HSE06 took the coarser mesh, and its energies add r²SCAN's change from that to the finer one. TASK gave band edges alone. There is no spin–orbit coupling, and no vibration or temperature. Neighbours are listed out to 3.10 Å, or to 1.22 times the nearest one's distance if that is more.", "known_errors": "Boundaries of this sort haven't been checked against measurements. Cells half as long again moved 14 faults' energies by 1.2 mJ/m² (0.5%) on average, and at most by 9 (2.5%). A search with about three times the starts changed none of 19 boundaries drawn at random.", "fault_energy_mJ_per_m2": {"r2SCAN": 122, "HSE06": 110, "PBEsol": 122, "LDA": 144}, "agreement": "The methods agree on the sign. They span 34, or 27% of their mean size.", "band_edges": {"about": "These are one-electron levels of the repeated cell, with no exciton. Each shift is from the perfect crystal's edge, aligned by the atoms' potentials midway between faults, and a narrowing over the gap means that the bands overlap. r²SCAN looked for the edges at the crystal's valleys and along lines of the plane's zone, and the other functionals took its best k-points, which are in the cell's first two reciprocal vectors. A share is a level's within 4 Å of a fault's middle, where 29% of the atoms lie. A level that the fault binds weakly or repels depends on the faults' spacing. A shift away from the gap comes from the repetition, and a lone fault has none. Against 12 measured falls of an exciton's energy at stacking faults, HSE06's narrowing had a median error of 23% (0.03 eV). It was within 15% for six of seven faults in 4H-SiC and 78% too large for the (4,1) fault, and 31 to 52% too small in GaN, ZnO and GaAs. Other boundaries' levels weren't checked. Cells half as long again moved five narrowings by 0.02 eV (14%) on average, and more than doubled 3C-SiC's, which is polar.", "HSE06": {"perfect_gap_eV": 2.193, "narrowing_eV": -0.012, "last_filled_level": {"shift_eV": 0.009, "share_near_a_fault": 0.35, "k_in_the_plane": [0.0, 0.0]}, "first_empty_level": {"shift_eV": 0.021, "share_near_a_fault": 0.25, "k_in_the_plane": [0.0, 0.0]}}, "r2SCAN": {"perfect_gap_eV": 1.64, "narrowing_eV": -0.011, "last_filled_level": {"shift_eV": 0.009, "share_near_a_fault": 0.35, "k_in_the_plane": [0.0, 0.0]}, "first_empty_level": {"shift_eV": 0.02, "share_near_a_fault": 0.25, "k_in_the_plane": [0.0, 0.0]}}, "TASK": {"perfect_gap_eV": 2.77, "narrowing_eV": -0.014, "last_filled_level": {"shift_eV": 0.011, "share_near_a_fault": 0.35, "k_in_the_plane": [0.0, 0.0]}, "first_empty_level": {"shift_eV": 0.025, "share_near_a_fault": 0.24, "k_in_the_plane": [0.0, 0.0]}}, "agreement_on_the_narrowing": "The methods agree on the sign. They span 0.003, or 24% of their mean size."}, "at_the_fault_r2SCAN": {"energy_for_each_cell_of_the_plane_meV": 370.9, "area_of_that_cell_ang2": 48.79, "on_the_coarser_mesh_mJ_per_m2": 122, "expansion_along_the_normal_ang": 0.118, "nearest_inequivalent_atoms": [{"element": "Cd", "height_ang": -5.27, "neighbours_ang": "3 S at 2.544, 1 S at 2.549", "bader_charge_e": 0.95}, {"element": "S", "height_ang": -5.26, "neighbours_ang": "2 Cd at 2.543, 2 Cd at 2.548", "bader_charge_e": -0.95}, {"element": "S", "height_ang": -3.19, "neighbours_ang": "1 Cd at 2.527, 1 Cd at 2.539, 2 Cd at 2.546", "bader_charge_e": -0.94}, {"element": "Cd", "height_ang": -3.17, "neighbours_ang": "1 S at 2.530, 1 S at 2.539, 2 S at 2.548", "bader_charge_e": 0.95}, {"element": "Cd", "height_ang": -1.15, "neighbours_ang": "1 S at 2.511, 1 S at 2.527, 1 S at 2.564, 1 S at 2.586", "bader_charge_e": 0.95}, {"element": "S", "height_ang": -1.1, "neighbours_ang": "1 Cd at 2.511, 1 Cd at 2.530, 1 Cd at 2.564, 1 Cd at 2.586", "bader_charge_e": -0.96}]}, "starts_on_the_coarser_mesh_r2SCAN": [{"start": "the ideal structure", "atoms": 112, "energy_mJ_per_m2": 122, "sideways_move_from_the_ideal_ang": 0.19, "ended": "as the one given"}, {"start": "the potential's lowest", "atoms": 112, "energy_mJ_per_m2": 122, "sideways_move_from_the_ideal_ang": 0.19}, {"start": "a shake of the best", "atoms": 112, "energy_mJ_per_m2": 122, "sideways_move_from_the_ideal_ang": 0.19}], "perfect_crystal_r2SCAN": {"space_group": "P6_3mc (186)", "unstrained_cell_to_which_the_indices_refer": {"a_ang": 4.164, "b_ang": 4.164, "c_ang": 6.765, "alpha": 90.0, "beta": 90.0, "gamma": 120.0}, "bulk_modulus_at_fixed_shape_and_sites_GPa": 60, "unstrained_gap_eV": 1.64, "atoms": [{"element": "Cd", "neighbours_ang": "3 S at 2.544, 1 S at 2.550", "bader_charge_e": 0.95}, {"element": "S", "neighbours_ang": "3 Cd at 2.544, 1 Cd at 2.550", "bader_charge_e": -0.95}]}, "structure_r2SCAN": {"space_group": "Pbca (61)", "cell_ang": [[6.765, 0.0, 0.0], [0.0, 7.212, 0.0], [0.0, 0.0, 58.53]], "atoms_ang": ["Cd -0.095 1.202 0.923", "Cd 3.287 6.010 0.923", "S 4.119 1.202 0.924", "S 0.737 6.010 0.924", "Cd -0.095 4.808 3.006", "Cd 3.287 2.404 3.006", "S 4.120 4.808 3.005", "S 0.737 2.404 3.005", "Cd -0.095 1.201 5.086", "Cd 3.287 6.011 5.086", "S 4.119 1.203 5.088", "S 0.737 6.009 5.088", "Cd -0.095 4.806 7.171", "Cd 3.288 2.406 7.171", "S 4.120 4.810 7.168", "S 0.737 2.402 7.168", "Cd -0.097 1.194 9.245", "Cd 3.285 6.019 9.245", "S 4.119 1.209 9.255", "S 0.736 6.003 9.255", "Cd -0.092 4.795 11.340", "Cd 3.291 2.417 11.340", "S 4.126 4.814 11.325", "S 0.744 2.398 11.325", "Cd -0.079 1.160 13.369", "Cd 3.303 6.052 13.369", "S 4.101 1.220 13.416", "S 0.718 5.992 13.416", "S 3.496 4.826 15.613", "S 0.114 2.386 15.613", "Cd 0.911 4.767 15.661", "Cd 4.294 2.446 15.661", "S 3.471 1.208 17.705", "S 0.088 6.004 17.705", "Cd 0.924 1.189 17.689", "Cd 4.307 6.023 17.689", "S 3.478 4.815 19.774", "S 0.096 2.397 19.774", "Cd 0.929 4.800 19.784", "Cd 4.312 2.413 19.784", "S 3.478 1.204 21.861", "S 0.095 6.008 21.861", "Cd 0.927 1.200 21.859", "Cd 4.310 6.012 21.859", "S 3.478 4.809 23.941", "S 0.095 2.403 23.941", "Cd 0.928 4.807 23.943", "Cd 4.310 2.405 23.943", "S 3.478 1.202 26.025", "S 0.095 6.010 26.025", "Cd 0.927 1.202 26.024", "Cd 4.310 6.010 26.024", "S 3.478 4.808 28.106", "S 0.095 2.404 28.106", "Cd 0.928 4.808 28.107", "Cd 4.310 2.404 28.107", "S 3.478 1.202 30.189", "S 0.095 6.010 30.189", "Cd 0.928 1.202 30.188", "Cd 4.310 6.010 30.188", "S 3.478 4.808 32.270", "S 0.095 2.404 32.270", "Cd 0.927 4.808 32.271", "Cd 4.310 2.404 32.271", "S 3.478 1.203 34.353", "S 0.095 6.009 34.353", "Cd 0.928 1.201 34.351", "Cd 4.310 6.011 34.351", "S 3.478 4.810 36.433", "S 0.095 2.402 36.433", "Cd 0.927 4.806 36.436", "Cd 4.310 2.406 36.436", "S 3.478 1.209 38.521", "S 0.096 6.003 38.521", "Cd 0.929 1.194 38.510", "Cd 4.312 6.019 38.510", "S 3.471 4.814 40.590", "S 0.088 2.398 40.590", "Cd 0.924 4.795 40.606", "Cd 4.307 2.417 40.606", "S 3.496 1.220 42.682", "S 0.114 5.992 42.682", "Cd 0.911 1.160 42.634", "Cd 4.294 6.052 42.634", "Cd -0.079 4.767 44.926", "Cd 3.303 2.446 44.926", "S 4.101 4.826 44.878", "S 0.718 2.386 44.878", "Cd -0.092 1.189 46.954", "Cd 3.291 6.023 46.954", "S 4.126 1.208 46.970", "S 0.744 6.004 46.970", "Cd -0.097 4.800 49.050", "Cd 3.285 2.413 49.050", "S 4.119 4.815 49.039", "S 0.736 2.397 49.039", "Cd -0.095 1.200 51.124", "Cd 3.288 6.012 51.124", "S 4.120 1.204 51.126", "S 0.737 6.008 51.126", "Cd -0.095 4.807 53.209", "Cd 3.287 2.405 53.209", "S 4.119 4.809 53.207", "S 0.737 2.403 53.207", "Cd -0.095 1.202 55.289", "Cd 3.287 6.010 55.289", "S 4.120 1.202 55.290", "S 0.737 6.010 55.290", "Cd -0.095 4.808 57.372", "Cd 3.287 2.404 57.372", "S 4.119 4.808 57.371", "S 0.737 2.404 57.371"]}, "run_times": ["r²SCAN relaxation of the perfect crystal, in the DFT code (4 atoms): 13 s on 8 vCPUs (AMD EPYC).", "a search of a boundary's structures on the learned potential PET-MAD (112 atoms): 78 s on 16 vCPUs (AMD EPYC).", "r²SCAN relaxation of a fault, with single points of it and of the perfect crystal, in the DFT code (112 atoms): 3,839 s on 16 vCPUs (Intel Xeon).", "HSE06 single points on r²SCAN's structures, in the DFT code (112 atoms): 2,644 s on 32 vCPUs (AMD EPYC 9755).", "PBEsol search for the perfect crystal's volume, in the DFT code (4 atoms): 5 s on 8 vCPUs (AMD EPYC).", "PBEsol single points on r²SCAN's structures, in the DFT code, 2 runs (112 atoms): 199 to 200 s each on 16 vCPUs (AMD EPYC 9755, Intel Xeon 6975P-C).", "LDA search for the perfect crystal's volume, in the DFT code (4 atoms): 4 s on 8 vCPUs (AMD EPYC).", "LDA single points on r²SCAN's structures, in the DFT code, 2 runs (112 atoms): 208 to 224 s each on 16 vCPUs (AMD EPYC 9755).", "TASK single points on r²SCAN's structures, in the DFT code (112 atoms): 349 s on 32 vCPUs (Intel Xeon).", "TASK single points on r²SCAN's structures, in the DFT code (112 atoms): 845 s on 16 vCPUs (AMD EPYC 9755)."]}